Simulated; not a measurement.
{"formula": "MgHgS2", "space_group": "R3m", "property": "surface energy and band edges", "of": {"face": "(0 1 -1 8)", "terminations": ["HgS (out of MgHgS2), with MgHgS2 at 2.02 Å beneath it as cut", "MgS (out of MgHgS2), with MgHgS2 at 2.02 Å beneath it as cut"]}, "method": {"name": "r²SCAN on a slab, with HSE06 for the band edges that are marked so", "program": "dft", "known_error": "In our tests on ten faces, ionisation energies were on average 0.4 eV off in HSE06 and 0.8 in r²SCAN, and up to 1.1 and 1.7 too low (MgO), and seven faces' affinities 0.3 and 0.4 eV off on average, and up to 0.9 and 1.2; the surface energy is untested."}, "notes": ["The cut shares one plane's atoms unevenly between the two sides, and a face that ends in a whole plane can have very different values.", "The cut breaks 6.3 Hg–S (2.55 to 2.56 Å) and 2.1 Mg–S (2.47 Å) bonds per nm², for the two new faces together.", "The slab's two sides differ, so its energy and stress are their means, and any pair of numbers is in the order of the terminations.", "The slab is bare and stoichiometric. A learned potential (PET-OMat) chose its cut and starting positions, from which r²SCAN relaxed it, with its middle held. A reconstruction may have been missed.", "The values leave out spin–orbit coupling."], "caution": "Some of these results are doubtful; see the notes after them.", "values": {"mean_surface_energy_J_per_m2": 0.47, "ionisation_energy_eV": [6.2, 6.16], "electron_affinity_eV": [5.07, 5.03], "ionisation_energy_hse06_eV": [6.56, 6.54], "electron_affinity_hse06_eV": [4.87, 4.85], "mean_tensile_surface_stress_averaged_over_directions_N_per_m": 0.0, "outer_atoms_move_out_from_slab_middle_A": [{"Hg": -0.41, "S": 0.27}, {"S": 0.06, "Mg": -0.51}]}, "structure": {"cell": {"a": 4.107, "c": 19.958}, "sites": [["Mg", "3a", 0, 0, 0], ["Hg", "3a", 0, 0, 0.4967], ["S", "3a", 0, 0, 0.3685], ["S", "3a", 0, 0, 0.8772]], "relaxed_in": "r²SCAN", "starting_structure": "a calculated one from the Alexandria database", "slab": {"atoms": 40, "thickness_A": 20.4, "surface_cell": {"a": 4.11, "b": 11.59, "gamma": 90.0}}}, "ground_state": {"method": "r²SCAN", "program": "dft", "energy_above_hull_meV_per_atom": 40, "magnetic_order": "none"}, "notes_on_the_results": {"notes": ["The surface stress isn't converged with thickness: a thinner slab gives -0.4 N/m.", "Another cut of this face gives 0.43 J/m², as the mean of its two sides.", "The remaining notes are on the crystal's structure and ground state.", "Another structure of this formula, one from Alexandria in space group Pna2_1, lies 5 meV per atom below the crystal.", "Without spin–orbit coupling, a narrow gap in r²SCAN of a compound of Sb, Te, Hg or Tl can be too wide as well as too narrow."]}, "run_times": {"this_property": ["The learned potential PET-OMat, first guess at the structure, which DFT may not use (4 atoms): 12 s on 4 vCPUs (AMD EPYC).", "The learned potential PET-OMat, screening and relaxations of candidate slabs, 4 runs (at most 128 atoms): from 27 s (1 face) to 3.4 min (12 faces) on 16 vCPUs (AMD EPYC), summing to 5.8 min.", "r²SCAN relaxation in a fixed cell, 8 runs (cell with vacuum): from 22 s (28 atoms, 8 k-points, 4 steps) to 95 s (56 atoms, 4 k-points, 17 steps) on 16 vCPUs (AMD EPYC), summing to 5.5 min.", "r²SCAN single point, 11 runs: from 5 s (4 atoms, 108 k-points) to 64 s (4 atoms, 2,100 k-points) on 4 vCPUs (AMD EPYC), summing to 5.2 min.", "r²SCAN single point, 13 runs (cell with vacuum): from 14 s (40 atoms, 4 k-points) to 1.7 min (32 atoms, 84 k-points) on 16 vCPUs, summing to 8.1 min.", "r²SCAN single point with band energies, 4 runs (cell with vacuum): from 51 s (40 atoms, 9 k-points, bands at 20 k-points) to 1.7 min (56 atoms, 9 k-points, bands at 20 k-points) on 16 vCPUs (AMD EPYC), summing to 4.7 min.", "r²SCAN single point with band energies, 2 runs (4 atoms, bands at 1 k-point): 5 s (108 k-points) and 6 s (196 k-points) on 4 vCPUs (AMD EPYC).", "HSE06 single point (4 atoms, 196 k-points): 9 s on 16 vCPUs (AMD EPYC).", "HSE06 single point, 4 runs (cell with vacuum): from 27 s (28 atoms, 4 k-points) to 81 s (40 atoms, 4 k-points) on 16 vCPUs (AMD EPYC), summing to 3.6 min.", "Together these used 7.8 vCPU-hours.", "These runs were for 6 cuts of its faces together."]}}